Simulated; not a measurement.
{"formula": "Ca3DySb3", "space_group": "Cc", "property": "band gap", "method": {"name": "HSE06, without phonons or spin–orbit coupling, but for the values that name the coupling", "program": "our DFT code", "known_error": "In our tests on six semiconductors with 4f electrons in the core, HSE06's gap was narrower than the measured one, mostly an edge of absorption, by 0.35 eV on average and by up to 0.6."}, "notes": ["HSE06's band edges were sought on its k-mesh, at points where the ground state's bands lie at or near their edges, and where its own levels pointed to a narrower gap. So a place that symmetry doesn't fix is usually taken from those bands, and is only rough.", "Real 4f levels can lie within the gap, and absorb light below it.", "Coordinates of k are in the reciprocal axes of the conventional cell.", "The remaining notes are on the crystal's structure and ground state.", "Dy is calculated as trivalent, with its 4f electrons held in the core, so their moment and levels are left out. Its PAW file is pslibrary's, regenerated with an added f projector that was set by agreement with VASP.", "The ground state's values with spin–orbit coupling are our DFT code's without it, plus the changes that VASP finds in r²SCAN, since our DFT code can't add it with our PAW files that hold 4f electrons in the core."], "caution": "The crystal's structure or ground state is in some doubt; see the notes after the results.", "structure": {"cell": {"a": 9.366, "b": 13.152, "c": 8.132, "beta": 125.08}, "sites": [["Ca", "4a", 0, 0.0006, 0], ["Ca", "4a", 0.1003, 0.2482, 0.2124], ["Ca", "4a", 0.3142, 0.1791, 0.8474], ["Dy", "4a", 0.0683, 0.4266, 0.8527], ["Sb", "4a", 0.2414, 0.3806, 0.6034], ["Sb", "4a", 0.318, 0.0603, 0.4827], ["Sb", "4a", 0.4272, 0.3102, 0.2231]], "relaxed_in": "r²SCAN+rVV10", "starting_structure": "a guess, made by putting other elements into another crystal's structure, and relaxing or resizing it with learned potentials"}, "values": {"band_gap_eV": 0.95, "gap_type": "indirect", "valence_top_at": "Γ", "conduction_bottom_at": "near k = (0.25, 0.58, −0.58)", "least_direct_gap_eV": 1.24, "least_direct_gap_at": "Γ", "band_gap_with_spin_orbit_eV": 0.76, "least_direct_gap_with_spin_orbit_eV": 1.04}, "ground_state": {"method": "r²SCAN+rVV10", "program": "our DFT code", "energy_above_hull_meV_per_atom": 0, "band_gap_eV": 0.73, "band_gap_with_spin_orbit_eV": 0.54, "magnetic_order_without_4f_moments": "none"}, "notes_on_the_results": {"notes": ["The gap with spin–orbit coupling is HSE06's, less the 0.19 eV that the coupling takes from the gap in VASP's r²SCAN on this structure. That is only an estimate, and may be too wide, since VASP's band edges weren't searched for. The least direct gap with it is estimated in the same way. The coupling can't be added in our DFT code, since our PAW files with 4f electrons in the core are only scalar-relativistic.", "The remaining notes are on the crystal's structure and ground state.", "The ground state's band edges weren't searched for again with spin–orbit coupling, so its gap with that may be too wide."]}, "run_times": {"this_property": ["Our DFT code, HSE06 single point with band energies (14 atoms, 32 k-points, bands at 2 k-points): 98 s on 32 vCPUs (Intel Xeon)."]}}